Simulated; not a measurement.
{"title": "Selective deposition: MoCl₅ [molybdenum pentachloride] on a layer of the inhibitor Si(nBu)(OH)₃ [butyltrihydroxysilane] on amorphous Al₂O₃ with 7.2 OH per nm²", "layer": {"each_molecule_binds_by": "Si(nBu)(OH)₃ + H* → SiC₄H₁₁O₂* + H₂O", "molecules_in_the_full_cell": 4, "molecules_per_nm2": 3.6, "note": "The layer is taken as given here, whether or not it would form and last at a process's temperature."}, "notation": "A star marks what is bound to the surface, and an inhibitor's group is written as its formula in square brackets.", "series": [{"series": "Selective deposition: MoCl₅ [molybdenum pentachloride] on a layer of Si(nBu)(OH)₃ [butyltrihydroxysilane] on each surface", "what_changes": "the surface"}, {"series": "Selective deposition: each precursor on a layer of Si(nBu)(OH)₃ [butyltrihydroxysilane] on amorphous Al₂O₃ with 7.2 OH per nm²", "what_changes": "the precursor"}, {"series": "Selective deposition: MoCl₅ [molybdenum pentachloride] on a layer of each inhibitor on amorphous Al₂O₃ with 7.2 OH per nm²", "what_changes": "the inhibitor"}], "method": {"slab": "The slab was cut from a glass that the learned potential PET-MAD-S 1.6 quenched from the melt, and that r²SCAN+rVV10 relaxed to zero stress. Its lower part is held, and carries three split water molecules. That potential placed the water, and annealed the slab, and r²SCAN+rVV10 then chose among several forms. Learned potentials proposed the layer's packing. For this record DFT relaxed all but the 52 held atoms of the slab's 179 (Al₃₆Si₄C₁₆H₅₄O₆₉), in a periodic cell of 10.36 by 10.70 Å at 90° (1.11 nm²) that is 32.5 Å high. Those atoms and that height are the full layer's.", "dft": "Plane-wave PAW DFT, with a cutoff of 540 eV (around which the plane waves fade out), the Γ point alone, Gaussian smearing of 0.01 eV and a dipole correction. Each gas is one molecule in a box, at the same cutoff. Structures were converged on r²SCAN+rVV10's own forces, to 0.05 eV/Å, or at worst 0.1, unless a doubt says otherwise, by our optimiser, in which a learned potential only chooses the next point. Each energy is then a single point with a search for lower electronic states, magnetic ones included. The values in HSE06-D3(BJ), optB88-vdW and rev-vdW-DF2 are such single points on r²SCAN+rVV10's structures, and not those methods' own minima or saddles.", "search": "The structures were proposed by the potential PET-MAD (PET-MAD-S 1.6, learned from r²SCAN without spin), with D3(BJ) added. For binding, the whole precursor was dropped on the layer from up to 32 starts, and the lowest were briefly annealed with the layer. A reaction's own start counts as bound too, unless the potential's way in to it has a hump that would hinder it. A lower start behind such a hump is noted, or listed as a reaction if it binds by over 1.8 eV. Each search's energies count from the lowest, in DFT, of a few forms of the layer alone, among them any lower one that it had itself made. These reactions were searched, unless a note says otherwise: up to three sorts with the face itself, at the roomiest places that the layer leaves, and the likeliest of a few sorts of attack on the inhibitor. For each, the precursor was lowered into the layer from up to 32 starts, held with its bonds half made, and annealed. The lowest structures were climbed to saddles, or scanned along those bonds. Where the top was low, the precursor was also drawn back out by stages, to look for a higher point on its way in. DFT then converged the best path's top and its products, but didn't follow the path between them. A saddle has a negative curvature in DFT along the reacting bonds, and may have soft unstable motions besides. Where none was reached, the top is a structure that springs held, without the springs' energy, which can lie above or below the true saddle. Where the way in has a top too, the values are for the one whose free energy at 500 K is estimated to be higher, and each rate takes whichever is higher by its own method and temperature. One search or more was repeated with springs that keep the face's reacting atoms or the attacked inhibitor in place, as its first path had strayed. That can also bar a real path, such as one that pulls an atom out of the face. Where the best pose bound unusually weakly in DFT, and had disturbed the layer or bonded to it, the precursor was also dropped on the undisturbed layer, and that pose is given if it's clearly lower. A second learned potential also annealed some of the best structures, and its structure is used where DFT found that clearly lower. A lower pose or path, or another reaction altogether, may exist.", "warnings": "The optimiser's points go through the program's interface for dynamics, which can warn of a trajectory's energy whenever the search jumps to an unrelated structure. A real change of electronic state at a given structure shows against its single point, and is then listed as a doubt.", "states": "All of these are r²SCAN+rVV10's, unless a key names another method. An atom's number is its place in the cell, and a bonded neighbour is any atom within about 1.3 times the sum of the covalent radii, which at a saddle can be a mere contact. Energies count from the surface before the step, with any arriving gas far away. Atoms' moments are Hirshfeld's. A slab's gap and edges are those of the whole thin slab at its k-points, surface states and underside included, so they aren't the material's own. The dipole is the whole cell's, and is positive where its positive end is on top. The room above a site is the mean distance to the inhibitors' nearest heavy atom from points 1.5, 3 and 4.5 Å above it, each counted up to 6 Å. Positions are those of the precursor and the atoms that hold it, with the vacuum along +z.", "rates": "Rates are by transition-state theory, from each named method's energies on r²SCAN+rVV10's structures, with a value for each temperature. The spread is the range of the methods' logarithms. rev-vdW-DF2 and optB88-vdW are close kin, so their agreement shows little. Gases are ideal, with their translation, rigid rotation, symmetry number and spin. Calculated vibrations are r²SCAN+rVV10's harmonic ones, of the whole molecule and of the surface's light atoms that it engages. A small imaginary one counts as real, and any under 50 cm⁻¹ is raised to that. Vibrations from the clean face are r²SCAN+rVV10's harmonic ones for the same sort of state without the inhibitor, so they leave out any entropy that crowding takes. Estimated vibrations come from a rule of ours, which turns a gas's rigid motions into soft vibrations and is fitted to calculated ones, so their prefactors are only typical ones. On 919 calculated states, most of them outside that fit, it misses the free energy's thermal part by 12% on average (about 13-fold in a rate at 280 °C), and by far more with bulky ligands, so it's shifted to match a like calculated state where there is one. Every site is taken to cover 0.2 nm², to match the calculated one, to ignore its neighbours and to trap each molecule that strikes it while it's empty. Desorption follows from that by detailed balance. “At once” marks a constant over kT/h, about 10¹³ s⁻¹, where this theory fails and no spread is given. A reaction's rate is how fast an unreacted site is converted for good, if that were its only reaction. A product can fall back until its by-product leaves, or until a further step uses it up, which is assumed to take a second. Only the time that a site spends unreacted is counted, so a rate can exceed that step's. The rate includes the wait for a molecule, so it can't exceed the collisions, and methods that all reach that limit may still differ on the barrier. Tunnelling, other conformers and a weakly bound molecule's free gliding are left out, so the spread isn't the whole error. These are single steps on an ideal face, and not rates of growth."}, "known_errors": ["This method's transition states missed our check against measurements: r²SCAN+rVV10 put 18 of 19, mostly of small molecules on silicon and metals, lower against the gas than experiments do, and was off by 0.38 eV on average (76% of their mean size, or 3.7 decades in a rate at 250 °C), and rev-vdW-DF2 by 0.30 eV (59%). A second check judged r²SCAN+rVV10's mean errors by pass marks that we fixed beforehand. Its measurements are mostly of small molecules, and its desorptions mostly of weakly bound ones, near 200 K. The 55 free-energy barriers to desorption from metals were 22% off, mostly too high, which passes, but is no better than guessing one value for all (rev-vdW-DF2 was 30% off, mostly too low, and misses). Without Au and Ag r²SCAN+rVV10's error is 32%, which would miss. The 31 on bare oxides and graphite were 18% off, which passes (rev-vdW-DF2 was 29% off, and misses). The 20 prefactors of desorption were 1.5 decades off, mostly too high, which only just passes, but is no better than guessing one value for all. The 16 free-energy barriers to a first reaction on metals were 26% off, mostly too low, which misses (rev-vdW-DF2 was 26% off, mostly too low, and misses). The 14 free-energy barriers to a layer's decomposition on metals were 51% off, mostly too high, which misses, and is no better than guessing one value for all (rev-vdW-DF2 was 50% off, and misses). The worst was four times too high, in a perfect layer that left its fragments no free site, and 3 more layers gave no value. The 10 chances that a precursor reacts at a collision were 4.2 decades off, too high in 8, which misses, and is no better than guessing one value for all (rev-vdW-DF2 was 4.0 decades off, too high in 8, and misses). About half of those references are our estimates from the dose that saturates a face, whereas the calculation is for its best site. The 12 chances that H₂ or CH₄ reacts at a collision with a metal were 1.6 decades off, too high in 12, which passes (rev-vdW-DF2 was 1.0 decades off, too high in 10, and passes). The 43 full layers' densities were 27% off, which misses. On metals the outcome was right for 42 of 43 molecules that react on heating, and 18 of 27 that leave whole, which misses. Another 5 of its slowest cases hadn't ended. No rate was checked for a precursor of Mo, Ru or Hf, on a native oxide, or for any precursor on a layer.", "The layer is one packing in a small periodic cell, on an ideal slab, and a missing molecule repeats in every cell. A real layer has a range of gaps, and boundaries and dirt, and can spread aside to make room. A co-reactant can also change it, as by hydrolysing a silane's remaining ligands. So these numbers don't say whether a real film grows. No barrier in a layer has been checked against a measurement.", "Forty cases on layers were searched again, from another seed and with twice the effort. In r²SCAN+rVV10, 76 bound states moved by 0.06 eV on average (5% of the binding), and three were lower by 0.2 to 0.9 eV. 126 reactions' tops moved by 0.15 eV (13% of their mean distance from the gas's level): 12 were lower by 0.2 to 1.3 eV, and 14 higher by 0.2 to 1.0. So the fastest rate at 250 °C moved over a hundredfold on 17 of 75 faces. Both searches share their potentials and their rules for sites, and can miss the same path.", "Outside the rates, energies are electronic ones, extrapolated to no smearing, with no zero-point, thermal or entropy terms and no spin–orbit coupling. They hold for this slab and coverage, and the slab's size wasn't varied for this case.", "These are calculated steps on ideal slabs, and no forecast of whether or where a film grows, even where the methods agree. A rule that we built on such steps called 22 of 50 published cases of selective deposition rightly (44%), where always saying “no selectivity” gets 25.", "The Al₂O₃ slab isn't in its lowest form. The values here count from the slab as it was prepared, unless they say otherwise."], "doubts": ["This is one patch of 1.1 nm² of one glass, whose sites differ from each other and from other patches'."], "on_the_full_layer": {"the_layer_alone": {"room_above_the_roomiest_site_Å": 2.4, "gap_eV": {"r²SCAN+rVV10": 4.67, "HSE06-D3(BJ)": 5.73}, "band_edges_from_the_vacuum_eV": {"r²SCAN+rVV10": {"highest_filled": -6.36, "lowest_empty": -1.69}, "HSE06-D3(BJ)": {"highest_filled": -7.19, "lowest_empty": -1.46}}, "dipole_e_Å": 0.01}, "binding": {"value": {"quantity": "adsorption energy of the whole precursor, which is negative where it binds", "eV": {"r²SCAN+rVV10": -0.65, "HSE06-D3(BJ)": -0.78, "optB88-vdW": -0.85, "rev-vdW-DF2": -0.57}, "agreement": "The slab's 4 methods with dispersion agree on the sign, and span 0.28 eV, or 43% of r²SCAN+rVV10's value."}, "held_by": "no bond or hydrogen bond, going by distances", "shortest_distances_Å": {"its Cl to an inhibitor's H": 2.63}, "height_of_its_Mo_above_the_undisturbed_layer's_highest_heavy_atom_Å": -0.4, "bader_charge_of_the_bound_molecule_e": -0.02}, "reactions": [{"sort": "scission of its Mo–Cl bond", "equation": "MoCl₅ → MoCl₄* + Cl*"}, {"sort": "exchange of its Cl with the face's O–H", "equation": "O–H* + MoCl₅ → O–MoCl₄* + HCl"}, {"sort": "an attack at the inhibitor's own O–H", "equation": "[C₄H₁₀O₂Si]H* + MoCl₅ → [C₄H₁₀O₂Si]MoCl₄* + HCl"}], "rates": {"celsius": [250, 400, 550], "gas_pressure_Pa": 10, "log10_collisions_with_a_site_per_second": [4.1, 4.1, 4.0], "the_whole_molecule": {"vibrations": "estimated", "entropy_of_adsorption_J_per_mol_K_at_400_C_and_1_bar": -166, "desorption": {"log10_prefactor_per_second_at_400_C": 16.5, "arrhenius_activation_energy_eV_at_400_C": {"r²SCAN+rVV10": 0.51, "optB88-vdW": 0.71, "HSE06-D3(BJ)": 0.63}, "log10_rate_constant_per_second": {"r²SCAN+rVV10": [11.6, 12.8, "at once"], "rev-vdW-DF2": [12.5, "at once", "at once"], "optB88-vdW": [9.7, 11.2, 12.2], "HSE06-D3(BJ)": [10.4, 11.8, 12.7], "spread": [2.8, null, null]}}, "log10_share_of_sites_taken_if_it_did_not_react": {"r²SCAN+rVV10": [-7.5, -8.7, -9.4], "rev-vdW-DF2": [-8.3, -9.3, -9.9], "optB88-vdW": [-5.5, -7.2, -8.1], "HSE06-D3(BJ)": [-6.3, -7.7, -8.6], "spread": [2.8, 2.1, 1.8]}}, "reactions": [{"equation": "MoCl₅ → MoCl₄* + Cl*"}, {"equation": "O–H* + MoCl₅ → O–MoCl₄* + HCl"}, {"equation": "[C₄H₁₀O₂Si]H* + MoCl₅ → [C₄H₁₀O₂Si]MoCl₄* + HCl, where the inhibitor's group is in square brackets", "vibrations": "calculated and estimated", "over_its_transition_state_from_the_bound_molecule": {"log10_prefactor_per_second_at_400_C": 11.2, "log10_rate_constant_per_second": {"r²SCAN+rVV10": [6.3, 7.4, 8.1], "rev-vdW-DF2": [5.3, 6.6, 7.4], "optB88-vdW": [5.4, 6.7, 7.5], "HSE06-D3(BJ)": [5.0, 6.4, 7.3], "spread": [1.3, 1.0, 0.8]}}, "log10_rate_per_site_per_second_if_it_were_the_only_reaction": {"r²SCAN+rVV10": [-1.2, -1.3, -1.3], "rev-vdW-DF2": [-3.1, -2.7, -2.5], "optB88-vdW": [-0.1, -0.4, -0.6], "HSE06-D3(BJ)": [-1.3, -1.3, -1.3], "spread": [3.0, 2.3, 1.9]}}]}}, "on_the_layer_with_one_molecule_missing": {"doubts": ["Some of these results are doubtful; see the notes after them."], "the_layer_alone": {"room_above_the_roomiest_site_Å": 3.1, "gap_eV": {"r²SCAN+rVV10": 4.51, "HSE06-D3(BJ)": 5.43}, "band_edges_from_the_vacuum_eV": {"r²SCAN+rVV10": {"highest_filled": -6.81, "lowest_empty": -2.29}, "HSE06-D3(BJ)": {"highest_filled": -7.5, "lowest_empty": -2.06}}, "dipole_e_Å": -0.34}, "binding": {"value": {"quantity": "adsorption energy of the whole precursor, which is negative where it binds", "eV": {"r²SCAN+rVV10": -1.39, "HSE06-D3(BJ)": -1.49, "optB88-vdW": -1.54, "rev-vdW-DF2": -1.16}, "agreement": "The slab's 4 methods with dispersion agree on the sign, and span 0.38 eV, or 27% of r²SCAN+rVV10's value."}, "held_by": "bonding of its Mo to an inhibitor's O and hydrogen bonding of its Cl to an inhibitor's H", "shortest_distances_Å": {"its Cl to an inhibitor's H": 2.59, "its Mo to an inhibitor's O": 2.19}, "height_of_its_Mo_above_the_undisturbed_layer's_highest_heavy_atom_Å": -3.5, "bader_charge_of_the_bound_molecule_e": -0.12, "notes_on_the_results": {"doubts": ["The search met a form of the layer that lies 0.23 eV below the one that it was given, and its energies count from that."]}}, "reactions": [{"sort": "scission of its Mo–Cl bond", "equation": "MoCl₅ → MoCl₄* + Cl*"}, {"sort": "exchange of its Cl with the face's O–H", "equation": "O–H* + MoCl₅ → O–MoCl₄* + HCl"}, {"sort": "an attack at the inhibitor's own O–H", "equation": "[C₄H₁₀O₂Si]H* + MoCl₅ → [C₄H₁₀O₂Si]MoCl₄* + HCl", "outcome": "DFT converged a saddle, which in the learned potential leads from the whole precursor to the products.", "values": [{"quantity": "energy of the saddle, from the layer and the gas apart", "eV": {"r²SCAN+rVV10": -0.55, "HSE06-D3(BJ)": -0.64, "optB88-vdW": -0.67, "rev-vdW-DF2": -0.35}, "agreement": "The slab's 4 methods with dispersion agree on the sign, and span 0.32 eV, or 58% of r²SCAN+rVV10's value."}, {"quantity": "barrier, from the bound precursor to the saddle", "eV": {"r²SCAN+rVV10": 0.84, "HSE06-D3(BJ)": 0.86, "optB88-vdW": 0.87, "rev-vdW-DF2": 0.81}, "agreement": "The slab's 4 methods with dispersion span 0.06 eV, or 7% of r²SCAN+rVV10's value."}, {"quantity": "reaction energy with all the products on the surface, from the layer and the gas apart", "eV": {"r²SCAN+rVV10": -1.41, "HSE06-D3(BJ)": -1.69, "optB88-vdW": -1.6, "rev-vdW-DF2": -1.27}, "agreement": "The slab's 4 methods with dispersion agree on the sign, and span 0.42 eV, or 30% of r²SCAN+rVV10's value."}, {"quantity": "reaction energy with its last product in the gas, from the layer and the gas apart", "eV": {"r²SCAN+rVV10": -1.12, "HSE06-D3(BJ)": -1.38, "optB88-vdW": -1.27, "rev-vdW-DF2": -1.0}, "agreement": "The slab's 4 methods with dispersion agree on the sign, and span 0.38 eV, or 34% of r²SCAN+rVV10's value."}], "states": [{"state": "the reaction's top", "energy_eV": -0.55, "lengths_Å": {"H144–Cl164": 1.47, "Mo163–O143": 1.91, "O143–H144": 1.31, "Mo163–Cl164": 2.7}, "height_of_its_Mo_above_the_undisturbed_layer's_highest_heavy_atom_Å": -3.8, "bonded_neighbours_Å": {"O143": "Si127 1.76, Mo163 1.91", "H144": "Cl164 1.47", "Mo163": "O143 1.91, Cl168 2.26, Cl167 2.26, Cl166 2.29, Cl165 2.34, Cl164 2.70", "Cl164": "H144 1.47, Mo163 2.70"}, "bader_charges_e": {"O143": -1.26, "H144": 0.5, "Mo163": 2.21, "Cl164": -0.5}, "moments_muB": {"cell": 1.0, "Mo163": 0.8}, "gap_eV": {"r²SCAN+rVV10": 0.88, "HSE06-D3(BJ)": 2.06}, "dipole_e_Å": -0.35}, {"state": "the products on the surface", "energy_eV": -1.41, "lengths_Å": {"H144–Cl164": 1.29, "Mo163–O143": 1.74, "O143–H144": 4.85, "Mo163–Cl164": 4.83}, "height_of_its_Mo_above_the_undisturbed_layer's_highest_heavy_atom_Å": -3.8, "bonded_neighbours_Å": {"O143": "Mo163 1.74, Si127 1.80", "H144": "Cl164 1.29", "Mo163": "O143 1.74, Cl166 2.28, Cl165 2.29, Cl168 2.33, Cl167 2.36", "Cl164": "H144 1.29"}, "bader_charges_e": {"O143": -1.09, "H144": 0.33, "Mo163": 2.22, "Cl164": -0.35}, "moments_muB": {"cell": 1.0, "Mo163": 0.8}, "gap_eV": {"r²SCAN+rVV10": 1.49, "HSE06-D3(BJ)": 2.74}, "dipole_e_Å": -0.58}, {"state": "the surface without what leaves", "energy_eV": -1.12, "lengths_Å": {"Mo163–O143": 1.75}, "height_of_its_Mo_above_the_undisturbed_layer's_highest_heavy_atom_Å": -3.8, "bonded_neighbours_Å": {"O143": "Mo163 1.75, Si127 1.79", "Mo163": "O143 1.75, Cl166 2.28, Cl165 2.29, Cl168 2.31, Cl167 2.37"}, "bader_charges_e": {"O143": -1.11, "Mo163": 2.22}, "moments_muB": {"cell": 1.0, "Mo163": 0.8}, "gap_eV": {"r²SCAN+rVV10": 1.43, "HSE06-D3(BJ)": 2.68}, "dipole_e_Å": -0.48}], "notes_on_the_results": {"doubts": ["Its own way in had a hump, which isn't counted, since in the learned potential another pose gets to the face more easily. No path between the two was searched.", "The search met a form of the layer that lies 0.23 eV below the one that it was given, and its energies count from that."]}}], "rates": {"celsius": [250, 400, 550], "gas_pressure_Pa": 10, "log10_collisions_with_a_site_per_second": [4.1, 4.1, 4.0], "the_whole_molecule": {"vibrations": "estimated", "entropy_of_adsorption_J_per_mol_K_at_400_C_and_1_bar": -190, "desorption": {"log10_prefactor_per_second_at_400_C": 17.8, "arrhenius_activation_energy_eV_at_400_C": {"r²SCAN+rVV10": 1.4, "rev-vdW-DF2": 1.17, "optB88-vdW": 1.55, "HSE06-D3(BJ)": 1.5}, "log10_rate_constant_per_second": {"r²SCAN+rVV10": [4.3, 7.3, 9.2], "rev-vdW-DF2": [6.5, 9.0, 10.6], "optB88-vdW": [2.8, 6.2, 8.3], "HSE06-D3(BJ)": [3.3, 6.5, 8.6], "spread": [3.7, 2.8, 2.3]}}, "log10_share_of_sites_taken_if_it_did_not_react": {"r²SCAN+rVV10": [-0.4, -3.2, -5.1], "rev-vdW-DF2": [-2.3, -4.9, -6.6], "optB88-vdW": [0.0, -2.1, -4.2], "HSE06-D3(BJ)": [-0.1, -2.4, -4.5], "spread": [2.3, 2.8, 2.4]}}, "reactions": [{"equation": "MoCl₅ → MoCl₄* + Cl*"}, {"equation": "O–H* + MoCl₅ → O–MoCl₄* + HCl"}, {"equation": "[C₄H₁₀O₂Si]H* + MoCl₅ → [C₄H₁₀O₂Si]MoCl₄* + HCl, where the inhibitor's group is in square brackets", "vibrations": "calculated and estimated", "over_its_transition_state_from_the_bound_molecule": {"log10_prefactor_per_second_at_400_C": 13.0, "log10_rate_constant_per_second": {"r²SCAN+rVV10": [4.8, 6.6, 7.8], "rev-vdW-DF2": [5.1, 6.8, 8.0], "optB88-vdW": [4.5, 6.4, 7.6], "HSE06-D3(BJ)": [4.7, 6.5, 7.7], "spread": [0.6, 0.4, 0.4]}}, "log10_rate_per_site_per_second_if_it_were_the_only_reaction": {"r²SCAN+rVV10": [4.0, 3.3, 2.6], "rev-vdW-DF2": [2.7, 1.9, 1.4], "optB88-vdW": [4.0, 3.9, 3.3], "HSE06-D3(BJ)": [4.0, 3.8, 3.1], "spread": [1.3, 2.0, 1.9]}}]}, "notes_on_the_results": {"doubts": ["D3's coefficients for Mo switch near these structures, by a step of about 0.11 eV for each such atom, so HSE06-D3(BJ)'s values are less sure."]}}, "run_times": ["annealing of the layer with the learned potential PET-MAD and D3(BJ), 2 runs (162 to 179 atoms): 579 to 658 s each on 16 vCPUs (AMD EPYC, Intel Xeon).", "search for the precursor's poses on the layer with the learned potential PET-MAD and D3(BJ), 2 runs (168 to 185 atoms): 857 to 988 s each on 16 vCPUs (AMD EPYC, Intel Xeon).", "search for the precursor's reaction in the layer with the learned potential PET-MAD and D3(BJ), 8 runs (168 to 185 atoms): 2,565 to 4,438 s each on 16 vCPUs (AMD EPYC, Intel Xeon).", "r²SCAN+rVV10 relaxation of a molecule in the DFT code, with the learned potential PET-MAD choosing the steps, 2 runs (2 to 6 atoms): 15 to 104 s each on 8 vCPUs (AMD EPYC).", "r²SCAN+rVV10 single point of a molecule in the DFT code, with a search for lower electronic states, 2 runs (2 to 6 atoms): 16 to 59 s each on 8 vCPUs (AMD EPYC).", "r²SCAN+rVV10 relaxation, with the learned potential PET-MAD choosing the steps, 28 runs (162 to 185 atoms): 23 to 1,008 s each on 16 vCPUs (AMD EPYC, Intel Xeon).", "anneals by molecular dynamics, and relaxations with a learned potential, and not DFT, 10 runs (168 to 185 atoms): 57 to 181 s each on one shared H100.", "r²SCAN+rVV10 single point, with a search for lower electronic states, 21 runs (162 to 185 atoms): 45 to 415 s each on 16 vCPUs (AMD EPYC, Intel Xeon).", "r²SCAN+rVV10 search for a saddle in the DFT code, with the learned potential PET-MAD choosing the steps, 11 runs (168 to 185 atoms): 150 to 686 s each on 16 vCPUs (AMD EPYC, Intel Xeon).", "rev-vdW-DF2 single point, with a search for lower electronic states, 2 runs (162 to 179 atoms): 38 to 49 s each on 16 vCPUs (AMD EPYC).", "optB88-vdW single point, with a search for lower electronic states, 2 runs (162 to 179 atoms): 37 to 58 s each on 16 vCPUs (AMD EPYC, Intel Xeon).", "HSE06-D3(BJ) single point, with a search for lower electronic states, 2 runs (162 to 179 atoms): 172 to 223 s each on 16 vCPUs (AMD EPYC, Intel Xeon).", "rev-vdW-DF2 single point of a molecule in the DFT code, with a search for lower electronic states, 2 runs (2 to 6 atoms): 15 to 35 s each on 8 vCPUs (AMD EPYC).", "optB88-vdW single point of a molecule in the DFT code, with a search for lower electronic states, 2 runs (2 to 6 atoms): 11 to 36 s each on 8 vCPUs (AMD EPYC).", "HSE06-D3(BJ) single point of a molecule in the DFT code, with a search for lower electronic states (6 atoms): 16 s on one H200.", "HSE06-D3(BJ) single point of a molecule in the DFT code, with a search for lower electronic states (2 atoms): 14 s on 8 vCPUs (AMD EPYC).", "rev-vdW-DF2 single points on 8 structures in the DFT code, with a search for lower electronic states (185 atoms): 628 s on 16 vCPUs (AMD EPYC).", "optB88-vdW single points on 8 structures in the DFT code, with a search for lower electronic states (185 atoms): 914 s on 16 vCPUs (AMD EPYC).", "HSE06-D3(BJ) single points on 8 structures in the DFT code, with a search for lower electronic states (185 atoms): 3,140 s on 16 vCPUs (AMD EPYC).", "r²SCAN+rVV10 force constants by finite differences in the DFT code, 8 runs (162 to 185 atoms): 99 to 993 s each on 16 vCPUs (AMD EPYC).", "r²SCAN+rVV10 force constants by finite differences in the DFT code (6 atoms): 446 s on 8 vCPUs (AMD EPYC).", "r²SCAN+rVV10 held relaxation, with the learned potential PET-MAD choosing the steps, 2 runs (168 atoms): 236 to 468 s each on 16 vCPUs (AMD EPYC, Intel Xeon).", "rev-vdW-DF2 single points on 11 structures in the DFT code, with a search for lower electronic states (168 atoms): 671 s on 16 vCPUs (AMD EPYC).", "optB88-vdW single points on 11 structures in the DFT code, with a search for lower electronic states (168 atoms): 1,831 s on 16 vCPUs (Intel Xeon).", "HSE06-D3(BJ) single points on 11 structures in the DFT code, with a search for lower electronic states (168 atoms): 2,753 s on 16 vCPUs (AMD EPYC).", "search for the precursor's poses on the undisturbed layer with the learned potential PET-MAD and D3(BJ) (185 atoms): 444 s on 16 vCPUs (AMD EPYC)."]}